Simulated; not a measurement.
{"material": "amorphous SiO₂/largely crystalline HfO₂ with an oxide layer of 50% Dy and 50% Lu", "family": "dipole layers between amorphous silica and largely crystalline hafnia", "design": {"dopant": "Lu", "codopant": "Dy", "share": 50}, "added_cations_1e14_per_cm2": {"Dy": 3.63, "Lu": 3.63}, "method": "Learned potentials made this structure. NEP89 quenched the two films, and PET-MAD relaxed them, and then, with every mass set to 25 u, melted the middle of the stack at 5000 K, held it at 3200 K for 4.5 ps, cooled it to 1400 K in 9 ps and then to 100 K, and relaxed it. r²SCAN in our DFT code at 500 eV (PAW, Γ point, dipole correction) then relaxed it for up to 12 steps, towards 0.12 eV/Å. Atoms tagged 0 stayed where the potentials put them, and those tagged 2 moved as one body. The undoped stacks' and crystalline oxides' values were calculated beforehand in our DFT code, with the same PAW files. A threshold shift is the vacuum step of a blank, which is the same stack with a layer of HfO₂, less this stack's. The learned potential is poor for open 4f shells, so it melted Y in place of Dy, and only the DFT relaxation tells the two apart. There Dy is trivalent, with its 4f electrons held in the core, so their levels are left out of the gap.", "check_against_measurements": "This method missed its check: for six elements, differences between mean shifts were 0.32 V off, where 0.25 was allowed and predicting no change gives 0.44. That supports a large change's direction, and not its size. The other quantities are unchecked. Measured with Dy alone, in other stacks: about −0.25 V from a 1 nm cap, of which an unknown share reached the interface (Van Elshocht et al., Journal of Vacuum Science and Technology B 27, 209, 2009). No measured shift was compared for Lu.", "limits": "There is no silicon channel, gate metal or fixed charge, and the layer was put at the interface by hand. The potentials have no explicit long-range electrostatics. PET-MAD's energies favour large dipoles more than r²SCAN's do, so it probably exaggerates differences between layers. The slab's free faces can set its gap. The melt's height is fixed by an assumed volume for each oxide, which the added thickness mostly repeats.", "note": "This is one small glass. Its step scatters from glass to glass by 0.6 to 1.2 V, depending on the layer, so only the mean of many is a prediction. A state's shares are as our DFT code divides it among the atoms, and another division would give other shares.", "caution": "Some of these results are doubtful; see the notes after them.", "zero_of_the_shifts": "The blank only adds HfO₂ to HfO₂, which should shift nothing, yet its vacuum step lies 0.26 ± 0.05 V from that of the stack with no layer, for an unknown cause. So the zero of these shifts is unsure by about that much, and those from the blank were mostly more negative than the measured ones.", "threshold_shift_of_all_cells_V": {"mean": -0.386, "standard_error": 0.072, "cells": 128, "mean_from_the_stack_with_no_layer": -0.121}, "r2SCAN": {"vacuum_step_hafnia_less_silica_eV": -0.709, "slab_gap_eV": 4.404, "highest_filled_state_shares": {"O": 0.95, "Si": 0.03, "Hf": 0.01, "Lu": 0.0, "Dy": 0.01}, "lowest_empty_state_shares": {"O": 0.4, "Si": 0.0, "Hf": 0.6, "Lu": 0.0, "Dy": 0.0}, "threshold_shift_V": -0.207, "largest_force_left_eV_per_angstrom": 0.118, "dopants": {"Dy": {"effective_coordination_number": 5.59, "oxygen_bond_angstrom": 2.286, "share_of_its_oxygens_on_Si": 0.6, "share_of_its_oxygens_on_Hf": 0.45}, "Lu": {"effective_coordination_number": 4.84, "oxygen_bond_angstrom": 2.17, "share_of_its_oxygens_on_Si": 0.37, "share_of_its_oxygens_on_Hf": 0.63}}, "Si_O_Si_bridges": 39, "oxygens_on_one_Si": 18, "O_O_bonds": 0}, "structure_from_the_learned_potentials": {"cell_angstrom": [10.5, 10.5, 30.0], "elements": "O O O O O O O O O O Si O O Si O Si O Si Si Si O O Si O Si Si O O O O O O O O O Si Si Si Si O O O O Si Si Si Si O O O O O O Si O Si Si Si O Si Si O O O Si O O O O O O O O O Hf O O Hf O O O O Hf Hf O Hf Hf O O O O O O O Hf Hf Hf O O O Hf O O O O Hf O O O O O Hf Hf O O O O Hf O O O Hf Hf O O Hf Hf O O O Hf O Hf O O Hf Hf O Hf O Hf O O O Lu Dy Lu O O O Dy O O O O O O Dy Lu Lu O O Dy O", "tags": "11111101011001100110110011000111111010000000110010101101010001010100000021221212222211112112111112211221111222121222221121212211222221111121221111111111111111111111", "positions_angstrom": [[5.666, 4.803, 13.419], [4.616, 9.916, 13.132], [8.807, 9.84, 10.916], [0.897, 10.308, 11.173], [1.353, 6.248, 10.363], [9.492, 2.993, 14.164], [4.453, 9.65, 7.253], [9.022, 0.733, 13.077], [8.537, 1.467, 6.804], [9.575, 6.767, 11.539], [5.652, 8.599, 12.84], [7.376, 3.233, 5.492], [0.946, 4.693, 7.493], [1.227, 4.654, 17.528], [5.645, 0.155, 11.043], [6.876, 3.673, 9.415], [5.668, 2.308, 7.016], [5.072, 0.86, 12.402], [1.055, 3.312, 10.964], [7.638, 4.477, 6.532], [6.987, 4.344, 10.878], [7.007, 2.073, 9.778], [7.037, 1.801, 6.277], [3.736, 7.984, 9.312], [10.24, 1.768, 13.437], [10.192, 10.171, 10.112], [4.227, 7.091, 6.905], [0.634, 2.072, 7.085], [2.06, 8.692, 7.387], [0.607, 2.218, 12.069], [10.218, 4.877, 16.98], [3.998, 5.814, 10.731], [7.07, 9.382, 12.868], [10.256, 4.288, 10.97], [8.058, 6.1, 13.403], [10.15, 5.696, 7.517], [9.441, 6.968, 13.186], [1.544, 3.213, 7.823], [5.978, 0.838, 9.664], [6.539, 0.26, 5.9], [0.088, 8.867, 9.219], [5.784, 6.479, 8.882], [7.687, 3.846, 8.03], [4.573, 2.698, 8.142], [7.149, 8.121, 16.756], [4.842, 7.084, 10.094], [0.469, 8.68, 7.637], [9.09, 5.178, 6.392], [5.464, 7.882, 11.355], [5.279, 3.87, 9.057], [3.635, 1.602, 12.277], [10.352, 9.984, 6.861], [2.344, 4.171, 11.603], [8.599, 9.753, 12.52], [9.738, 0.863, 8.992], [2.493, 5.854, 11.455], [5.798, 6.813, 7.275], [10.259, 5.847, 10.456], [4.536, 1.378, 9.098], [9.944, 0.983, 7.391], [3.575, 8.362, 7.723], [8.06, 7.529, 15.585], [6.461, 5.6, 6.446], [1.498, 3.266, 18.321], [6.073, 9.755, 7.116], [6.079, 2.076, 12.777], [9.519, 5.755, 9.01], [6.605, 8.215, 6.964], [3.15, 3.108, 7.482], [6.627, 10.364, 8.532], [1.504, 2.949, 9.41], [10.481, 7.232, 7.12], [4.629, 1.391, 22.691], [1.125, 5.756, 18.844], [1.127, 8.113, 24.081], [1.124, 9.366, 22.498], [6.328, 10.499, 20.829], [6.376, 5.528, 22.98], [7.382, 4.266, 15.354], [1.129, 6.641, 22.693], [6.375, 4.153, 24.451], [8.123, 9.368, 22.498], [9.876, 5.53, 22.981], [4.628, 2.861, 24.082], [0.184, 8.112, 17.084], [1.166, 4.152, 20.428], [9.708, 1.318, 18.92], [9.896, 5.235, 20.906], [8.126, 6.644, 22.69], [4.616, 5.401, 18.85], [4.59, 0.061, 18.867], [1.13, 4.115, 22.501], [2.549, 8.069, 19.88], [8.132, 5.517, 18.844], [9.778, 6.905, 18.259], [1.102, 9.363, 20.392], [2.947, 1.41, 18.936], [2.878, 1.713, 24.508], [2.876, 4.154, 24.459], [6.125, 6.773, 16.87], [8.212, 4.04, 20.285], [9.872, 1.715, 24.508], [2.878, 6.965, 24.508], [6.357, 5.342, 20.8], [9.993, 2.82, 20.251], [3.107, 6.732, 18.421], [2.846, 0.559, 17.001], [6.376, 9.405, 24.456], [8.127, 1.396, 22.682], [4.627, 6.643, 22.689], [4.562, 2.622, 18.745], [9.874, 0.278, 22.981], [4.564, 3.944, 20.349], [6.375, 6.962, 24.508], [9.876, 6.964, 24.507], [4.633, 9.368, 22.496], [4.624, 4.116, 22.5], [2.876, 0.279, 22.981], [2.906, 0.006, 20.796], [1.036, 0.259, 18.908], [1.126, 1.391, 22.698], [4.671, 9.218, 20.381], [4.628, 8.112, 24.08], [9.822, 0.002, 20.867], [2.877, 9.406, 24.45], [8.126, 2.862, 24.077], [6.627, 6.102, 14.882], [9.973, 1.407, 16.929], [8.127, 4.12, 22.495], [6.381, 1.712, 24.505], [8.126, 8.113, 24.082], [9.875, 4.156, 24.452], [6.379, 0.276, 22.98], [2.887, 5.275, 20.859], [8.133, 2.748, 18.459], [6.34, 6.528, 19.108], [8.143, 9.21, 20.337], [6.486, 8.006, 20.527], [1.126, 2.864, 24.085], [3.011, 7.871, 16.821], [2.877, 5.526, 22.985], [9.872, 9.406, 24.453], [7.896, 8.006, 18.26], [2.742, 2.753, 20.523], [8.93, 3.301, 16.383], [4.738, 3.798, 11.874], [4.319, 9.483, 16.982], [0.1, 6.397, 14.092], [8.123, 0.105, 18.924], [0.87, 1.013, 14.288], [7.662, 3.818, 13.091], [9.466, 8.612, 13.265], [1.969, 9.165, 14.544], [9.948, 8.089, 19.916], [5.451, 7.58, 14.043], [2.395, 5.36, 16.699], [6.448, 2.905, 20.566], [1.952, 7.038, 14.904], [2.133, 10.481, 12.871], [6.374, 1.448, 19.117], [4.787, 7.996, 18.725], [6.378, 9.505, 16.588], [0.95, 10.232, 16.255], [2.621, 6.583, 12.832]]}, "structure_after_r2SCAN": {"cell_angstrom": [10.5, 10.5, 30.0], "elements": "O O O O O O O O O O Si O O Si O Si O Si Si Si O O Si O Si Si O O O O O O O O O Si Si Si Si O O O O Si Si Si Si O O O O O O Si O Si Si Si O Si Si O O O Si O O O O O O O O O Hf O O Hf O O O O Hf Hf O Hf Hf O O O O O O O Hf Hf Hf O O O Hf O O O O Hf O O O O O Hf Hf O O O O Hf O O O Hf Hf O O Hf Hf O O O Hf O Hf O O Hf Hf O Hf O Hf O O O Lu Dy Lu O O O Dy O O O O O O Dy Lu Lu O O Dy O", "tags": "11111101011001100110110011000111111010000000110010101101010001010100000021221212222211112112111112211221111222121222221121212211222221111121221111111111111111111111", "positions_angstrom": [[5.613, 4.827, 13.277], [4.661, 9.997, 13.146], [8.76, 9.832, 10.859], [0.859, 10.306, 11.133], [1.366, 6.243, 10.269], [9.543, 3.027, 13.942], [4.453, 9.65, 7.253], [9.021, 0.739, 12.99], [8.537, 1.467, 6.804], [9.564, 6.89, 11.409], [5.648, 8.647, 12.798], [7.376, 3.233, 5.492], [0.946, 4.693, 7.493], [1.37, 4.667, 17.068], [5.664, 0.148, 11.038], [6.876, 3.673, 9.415], [5.668, 2.308, 7.016], [5.11, 0.913, 12.373], [1.052, 3.369, 10.932], [7.638, 4.477, 6.532], [6.993, 4.389, 10.832], [7.0, 2.08, 9.791], [7.037, 1.801, 6.277], [3.736, 7.984, 9.312], [10.265, 1.757, 13.282], [10.158, 10.163, 10.087], [4.227, 7.091, 6.905], [0.634, 2.072, 7.085], [2.06, 8.692, 7.387], [0.605, 2.202, 11.924], [10.357, 4.929, 16.551], [4.003, 5.812, 10.685], [7.083, 9.381, 12.845], [10.256, 4.348, 10.986], [7.971, 6.115, 13.126], [10.15, 5.696, 7.517], [9.377, 6.978, 13.062], [1.544, 3.213, 7.823], [5.978, 0.838, 9.664], [6.539, 0.26, 5.9], [0.088, 8.867, 9.219], [5.784, 6.479, 8.882], [7.687, 3.846, 8.03], [4.573, 2.698, 8.142], [7.276, 8.168, 16.365], [4.846, 7.09, 10.084], [0.469, 8.68, 7.637], [9.09, 5.178, 6.392], [5.454, 7.924, 11.322], [5.279, 3.87, 9.057], [3.683, 1.654, 12.171], [10.352, 9.984, 6.861], [2.338, 4.214, 11.581], [8.601, 9.752, 12.466], [9.738, 0.863, 8.992], [2.491, 5.892, 11.389], [5.798, 6.813, 7.275], [10.269, 5.893, 10.428], [4.536, 1.378, 9.098], [9.944, 0.983, 7.391], [3.575, 8.362, 7.723], [8.163, 7.468, 15.24], [6.461, 5.6, 6.446], [1.604, 3.264, 17.838], [6.073, 9.755, 7.116], [6.119, 2.116, 12.721], [9.519, 5.755, 9.01], [6.605, 8.215, 6.964], [3.15, 3.108, 7.482], [6.627, 10.364, 8.532], [1.504, 2.949, 9.41], [10.481, 7.232, 7.12], [4.747, 1.446, 22.172], [1.255, 5.758, 18.389], [1.245, 8.167, 23.562], [1.242, 9.421, 21.978], [6.441, 10.548, 20.309], [6.494, 5.582, 22.461], [7.403, 4.268, 15.113], [1.247, 6.696, 22.174], [6.493, 4.208, 23.931], [8.241, 9.423, 21.979], [9.994, 5.584, 22.461], [4.746, 2.915, 23.563], [0.286, 8.003, 16.573], [1.283, 4.166, 19.931], [9.828, 1.336, 18.514], [10.0, 5.303, 20.362], [8.244, 6.698, 22.171], [4.777, 5.382, 18.374], [4.708, 0.046, 18.309], [1.248, 4.17, 21.982], [2.679, 8.078, 19.519], [8.228, 5.515, 18.313], [9.88, 6.856, 17.823], [1.223, 9.368, 19.905], [3.084, 1.403, 18.43], [2.996, 1.768, 23.989], [2.994, 4.209, 23.94], [6.203, 6.858, 16.531], [8.311, 4.074, 19.804], [9.99, 1.769, 23.989], [2.996, 7.019, 23.989], [6.511, 5.363, 20.321], [10.122, 2.857, 19.81], [3.237, 6.716, 18.1], [2.965, 0.597, 16.512], [6.494, 9.459, 23.937], [8.245, 1.451, 22.163], [4.745, 6.698, 22.17], [4.667, 2.622, 18.23], [9.992, 0.333, 22.462], [4.68, 3.933, 19.842], [6.493, 7.017, 23.988], [9.994, 7.019, 23.987], [4.751, 9.422, 21.976], [4.742, 4.17, 21.98], [2.994, 0.333, 22.461], [3.022, 0.066, 20.265], [1.139, 0.227, 18.374], [1.244, 1.446, 22.178], [4.791, 9.264, 19.882], [4.746, 8.167, 23.561], [9.949, 0.051, 20.355], [2.995, 9.46, 23.93], [8.244, 2.917, 23.558], [6.596, 6.072, 14.633], [10.053, 1.449, 16.532], [8.245, 4.175, 21.976], [6.499, 1.766, 23.986], [8.244, 8.168, 23.562], [9.993, 4.211, 23.933], [6.497, 0.33, 22.461], [3.012, 5.33, 20.318], [8.252, 2.764, 18.067], [6.456, 6.567, 18.676], [8.264, 9.231, 19.836], [6.618, 8.047, 20.089], [1.244, 2.919, 23.566], [3.031, 7.904, 16.555], [2.995, 5.581, 22.466], [9.99, 9.46, 23.934], [8.028, 8.042, 17.86], [2.866, 2.788, 20.02], [9.018, 3.358, 16.081], [4.711, 3.794, 11.764], [4.394, 9.466, 16.378], [0.034, 6.284, 13.87], [8.25, 0.122, 18.425], [0.92, 1.02, 14.102], [7.687, 3.811, 12.923], [9.487, 8.623, 13.195], [2.081, 9.192, 14.342], [10.092, 8.126, 19.429], [5.372, 7.644, 13.994], [2.542, 5.36, 16.252], [6.537, 2.923, 20.059], [1.824, 7.078, 14.756], [2.201, 10.502, 12.717], [6.481, 1.448, 18.592], [4.89, 7.976, 18.327], [6.515, 9.55, 16.179], [1.009, 10.246, 15.993], [2.6, 6.711, 12.706]]}, "notes_on_the_results": {"known_limit": "Where our DFT code holds a lanthanide's 4f shell in the core, it uses pslibrary's PAW files with an added f projector. That projector was set by agreement with VASP, so a repeat in VASP isn't wholly independent. "}, "run_times": ["melt and quench of 2 cells with the learned potential PET-MAD, 64 runs (164 atoms): 3,044 to 5,144 s each on 4 vCPUs (AMD EPYC).", "r²SCAN relaxation in our DFT code, 128 runs (164 atoms): 127 to 1,263 s each on 16 vCPUs (AMD EPYC, Intel Xeon).", "HSE06 single point in our DFT code, 4 runs (164 atoms): 567 to 900 s each on 16 vCPUs (AMD EPYC)."]}